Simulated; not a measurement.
{"formula": "Rb2AlHF4", "space_group": "P4/mmm", "property": "orbital make-up of the electronic states", "method": {"name": "r²SCAN, with Löwdin's projections of the states", "program": "our DFT code", "known_error": "In our tests on 61 crystals, our DFT code and VASP agreed within 0.05 eV on a centre and 1 point on a share nine times in ten, but another choice of orbitals often changes a share by 10 to 60% of itself, and typically moves a centre by 0.1 eV, or by 0.3 for an early metal's d and 0.7 for a metal's p."}, "notes": ["Our DFT code projects the states on free atoms' orbitals, made orthogonal by Löwdin's method, and our own script averages over energy, so counts and shares are approximate.", "A shell's centre is the mean energy of the middle 80% of its filled states, over all its element's atoms, and its marks are the means around their 10% and 90% points. Its count includes its share of the bonds, so a formally empty shell has one too.", "What a shell has below the lowest energy that is counted, as in the 2s bands of N, O and F, is left out, so its count can be short.", "Energies are from the valence-band top, and states are counted down to −12 eV, or −17 for Rb 4p. A shell may have gaps between its marks, so its centre is a mean and needn't be a level. Weight in a distant band can pull a mark far out, and the centre too.", "The shares of the highest filled and the lowest empty state are means over any states that are degenerate with them. Those within 0.3 eV can differ, since a flatter band nearby can outweigh that state.", "These states are calculated without spin–orbit coupling, which would split Rb 4p.", "The remaining notes are on the crystal's structure and ground state.", "The gap of a halide in r²SCAN is typically 25 to 35% too narrow, by our tests."], "caution": "Some of these results are doubtful; see the notes after them.", "structure": {"cell": {"a": 6.259, "c": 3.618}, "sites": [["Rb", "2e", 0, 0.5, 0.5], ["Al", "1a", 0, 0, 0], ["H", "1b", 0, 0, 0.5], ["F", "4j", 0.2029, 0.2029, 0]], "relaxed_in": "r²SCAN", "starting_structure": "a calculated one, made by putting other elements into a structure from the Materials Project or the Crystallography Open Database and relaxing it with the learned potential PET-OMat"}, "values": {"filled_shells": {"Rb 4p": {"electrons_per_atom": 6.0, "centre_eV": -8.52, "lower_mark_eV": -8.8, "upper_mark_eV": -8.1}, "Al 3p": {"electrons_per_atom": 0.8, "centre_eV": -3.34, "lower_mark_eV": -6.4, "upper_mark_eV": -0.1}, "H 1s": {"electrons_per_atom": 1.3, "centre_eV": -1.0, "lower_mark_eV": -4.9, "upper_mark_eV": -0.1}, "F 2p": {"electrons_per_atom": 5.8, "centre_eV": -2.96, "lower_mark_eV": -4.4, "upper_mark_eV": -2.0}}, "shares_within_0.3_eV_of_the_valence_band_top_percent": {"H 1s": 45, "F 2p": 38, "Al 3p": 14, "the rest": 3}, "shares_within_0.3_eV_of_the_conduction_band_bottom_percent": {"H 1s": 4, "Al 3p": 2, "F 2p": 2, "the rest": 92}, "shares_of_the_highest_filled_state_percent": {"H 1s": 42, "F 2p": 40, "Al 3p": 16, "the rest": 1}, "shares_of_the_lowest_empty_state_percent": {"H 1s": 7, "F 2p": 2, "the rest": 91}}, "ground_state": {"method": "r²SCAN", "program": "our DFT code", "energy_above_hull_meV_per_atom": 21, "magnetic_order": "none"}, "notes_on_the_results": {"notes": ["The highest energy at which Rb 4p holds most of the states is −8.06 eV, and the next band begins 2.40 eV above that.", "The rest of the states lies in shells that aren't named, such as most elements' outer s, or in no orbital, as between the atoms. At the conduction-band bottom it is so large that the named shells are a poor description. Most metals' empty p shells aren't projected on, so their neighbours' counts and shares take in part of that weight."]}, "run_times": {"this_property": ["Our DFT code, r²SCAN single point with density of states (8 atoms, 112 k-points, 1,215-point k-mesh for the density of states): 9 s on 16 vCPUs (Intel Xeon)."]}}